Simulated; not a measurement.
{"fragment": "Al(CH3)", "formula": "AlCH3", "face": "θ-CuAl₂(001)", "about": "Part of a network of reactions for the thermal atomic layer deposition of CuAl2 on itself. The slab was cut from the crystal at rev-vdW-DF2's lattice (a = 6.044, c = 4.870 Å), and is 7.1 Å thick, with its lowest 55% of atoms held and Al outermost. In rev-vdW-DF2 it had the lowest surface energy of 29 endings of 9 low-index faces that aren't polar, each in its smallest cell, at chemical potentials midway between those of the film's equilibria with its two neighbouring solids. In rev-vdW-DF2's tests of this slab with Cl, CO and an adatom, a finer k-mesh than the energies' moved an energy of adsorption by up to 0.07 eV (5.8%), a wider cell (where the site was the same) by 0.02 eV (1.8%), and more held layers by 0.10 eV (8.0%), where the percentages are of those energies' mean size. The film is taken to be this form of the crystal, though it may grow in another, or be amorphous.", "method": "Plane-wave PAW DFT. rev-vdW-DF2 made the structures and vibrations, from starts that learned potentials proposed, and r²SCAN+rVV10, optB88-vdW and RPBE are single points on those structures. optB88-vdW is close kin to rev-vdW-DF2, so their agreement shows little, and RPBE has no dispersion, so it binds large fragments too weakly. A star marks what is adsorbed. Each fragment is alone in its cell on a clean face, where a film that grows is crowded and rough. Energies are electronic, with no zero-point energy unless they say so. The slab is Al64Cu24, with its lowest 48 atoms held, in a cell of 1.46 nm² by 25 Å, with a dipole correction. Its k-mesh is 3×3 for structures and 3×3 for energies, which are extrapolated from a Gaussian smearing of 0.2 eV. Each energy had a search for lower electronic states. rev-vdW-DF2's also tested for a magnet, and the other methods have spin only where it found one. Free molecules and solids were relaxed in rev-vdW-DF2 too, in cells and meshes of their own, and each method has one cutoff for them and the slab. Atoms count as bonded within 1.22 times the sum of their covalent radii plus 0.1 Å, and hollows of different stacking aren't told apart. Wavenumbers are with the slab held still, so by the reduced mass the stretch of a bond to one of its atoms is too low, by up to about half where that atom is much the lighter.", "search": "The learned potential PET-MAD relaxed 40 starts, which were made by docking it at random sites. It then tried 16 changes to the lowest. Another learned potential relaxed 96 more starts. DFT relaxed 5 of the proposed structures.", "known_errors": ["Against 9 binding energies of H, O and small molecules on Ru, Rh and Ir, derived from measurements, the mean absolute error was 0.33 eV (29% of the mean size) in rev-vdW-DF2, 0.49 (43%) in r²SCAN+rVV10, 0.33 (29%) in optB88-vdW and 0.29 (25%) in RPBE. In rev-vdW-DF2, all of them were too strong. RPBE's error is mostly that of NH₃ and two alkanes, which it binds too weakly or not at all. In rev-vdW-DF2, 7 differences between them of over 0.2 eV (0.61 on average) were 25% off, and 100% had the right sign. So rev-vdW-DF2 missed our pass mark (0.2 eV and 25%, with differences under 50% off and 85% right in sign). Trends between faces are barely tested. No measured case had a halogen, a precursor or a large ligand, or was on Mo or a compound.", "In all 26 whole reactions that were checked against tabulated enthalpies (of metal halides, carbonyls and RuO₄), all four methods put the way from the gaseous precursor to the film too far uphill, by a mean 1.6 to 1.9 eV a molecule (47% to 57% of the mean size). Their spread doesn't show this error, and how it's shared among the steps is unknown.", "A random 75 early fragments were searched again, about three times as hard and from another seed. In rev-vdW-DF2 that found a state over 0.1 eV lower (3% of a mean formation energy) in 6 of them, by at most 0.8 eV. The larger ones among them had had about 50 to 65 starts on PET-MAD, where later ones have 112."], "formation_energy_eV": {"reaction": "Al(solid) + CH4(g) → Al(CH3)* + 0.5 H2(g)", "rev-vdW-DF2": 0.43, "r²SCAN+rVV10": 0.44, "optB88-vdW": 0.35, "RPBE": 0.63, "range": "0.28 eV, 61% of their mean size (0.09 eV without RPBE)", "signs": "agree"}, "in_rev-vdW-DF2": {"bonded": "Al to 4 Al and 1 Cu", "bonds_to_the_slab_Å": {"Al1–Cu(s)": [2.49], "Al1–Al(s)": [2.66, 2.69, 2.83, 2.86]}, "own_bonds_Å": {"Al1–C2": 1.98, "C2–H3": 1.1, "C2–H4": 1.1, "C2–H5": 1.1}, "bader_charge_e": 0.37, "bader_charges_e": {"Al1": 1.04, "C2": -0.7, "H3": 0.01, "H4": 0.01, "H5": 0.01}, "work_function_eV": {"clean": 4.06, "with_it": 4.12}, "d_band_centre_of_the_bonded_atoms_when_clean_eV": -3.8, "largest_move_of_a_slab_atom_Å": 0.17, "wavenumbers_cm-1": "54 62 67 128 137 200 605 635 637 1149 1395 1396 2938 3021 3025", "poses_and_their_eV_above_it_on_the_structures_mesh": [["Al to 4 Al and 1 Cu", 0.0], ["Al to 3 Al", 0.1], ["Al to 3 Al and 2 Cu", 0.29]], "structure_Å": "Al1 0.00 0.00 1.49; C2 0.07 -0.56 3.39; H3 -0.93 -0.85 3.74; H4 0.75 -1.42 3.51; H5 0.44 0.27 4.01; Cu(s) 0.02 -0.14 -1.00; Al(s) 1.02 2.05 0.13; Al(s) 2.20 -1.02 0.02; Al(s) -2.14 0.89 0.13; Al(s) -0.91 -2.29 0.02"}, "run_times": ["a search for a fragment's poses with the learned potential PET-MAD (93 atoms): 153 s on 16 vCPUs (AMD EPYC).", "relaxations with a learned potential, and not DFT (93 atoms): 13 s on one shared H100.", "rev-vdW-DF2 relaxation of a slab, 6 runs (88 to 93 atoms): 45 to 267 s each on 16 vCPUs (AMD EPYC).", "rev-vdW-DF2 single point on a slab, with a search for lower electronic states, 3 runs (88 to 93 atoms): 29 to 243 s each on 16 vCPUs (AMD EPYC).", "r²SCAN+rVV10 single point on a slab, with a search for lower electronic states, 2 runs (88 to 93 atoms): 112 to 126 s each on 16 vCPUs (AMD EPYC).", "optB88-vdW single point on a slab, with a search for lower electronic states, 2 runs (88 to 93 atoms): 32 to 38 s each on 16 vCPUs (AMD EPYC).", "RPBE single point on a slab, with a search for lower electronic states, 2 runs (88 to 93 atoms): 34 to 35 s each on 16 vCPUs (AMD EPYC).", "rev-vdW-DF2 force constants of an adsorbate by finite differences in the DFT code (93 atoms): 1,038 s on 16 vCPUs (AMD EPYC)."]}